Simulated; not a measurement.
{"title": "Electromigration barriers: the Nb vacancy on NbSi2(11-20)", "crystal": {"formula": "NbSi2", "structure": "C40", "space group": "P6_222 (180)", "r²SCAN conventional cell's edges in Å, and its angles": [4.794, 4.794, 6.582, 90.0, 90.0, 120.0]}, "face": "An ideal cut, bare and relaxed, with no search for a reconstruction or segregation. It has Nb and Si outermost. Of this plane's 2 ideal cuts it's the lowest in r²SCAN, at the exact composition. Those cuts are all between whole layers. A face with only part of its top layer wasn't among them, and can be lower.", "method": "Plane-wave PAW DFT, in a periodic slab of 144 atoms, 8.3 Å thick, with its lowest layers held, about 15 Å of vacuum and a dipole correction, at the perfect crystal's lattice at 0 K, with no spin–orbit coupling or zero-point energy. The learned potential PET-MAD proposed the starting structures, and gives none of the values. Structures and vibrations are r²SCAN's, without spin, with 0.25 eV of Gaussian smearing and k-points about 0.20 Å⁻¹ apart. Energies are single points on an interpolated mesh that is twice as fine, extrapolated from 0.15 eV of smearing to none, each with a search for lower electronic and magnetic states at 0.38 Å⁻¹. PBEsol and RPBE take those structures, scaled to their own volumes of the crystal. The smooth cutoff's middle is 360 eV in r²SCAN and 360 eV in the others. In our usual cell, of 72 sites, the defect came too near its own image, so the whole search was repeated in this wider one. Forms or routes that had seemed lower in a narrower cell were then tried in this one by DFT, where they fitted, which gave nothing lower by over 0.03 eV (in runs that aren't listed here). The runs below include every cell's, and our tests of size began from the usual cells. The chemical potentials come from a bulk cell of 162 sites. The vibrations of the saddle of hop 4 and the saddle of hop 5 were run separately, in 31 minutes on an H100, and aren't among its listed runs.", "lab_check": "This method missed its lab check. The main method differed from 11 measured barriers of a metal's own adatom, on faces of Al, Cu, Ir, Rh and W, by 22% on average (9 too high), and gave no value for 1 more. Our limit for passing is 20%. Vacancies, formation energies and compounds' faces are unchecked.", "our_tests": "In r²SCAN, on pure metals, larger slabs moved 47 defects' easiest barriers on average by 5% of their mean size (0.29 eV at most, and 8 by over 10%), their formation energies by 10% (0.22 eV, and 22), and 39 activation energies by 4% (0.28 eV, and 7). Denser k-points moved barriers and activation energies by under 1% on average, and δD's prefactor by up to twofold. Compounds' faces weren't tested so. A search can miss a lower form or route. ", "about": "As this defect travels it carries 1 Nb atom the other way. A migration barrier is the highest saddle of the lowest route found on which the defect advances without end, over the lowest form that has the same atoms, which needn't lie on that route. How much it carries depends on its number too, so the activation energy adds its formation energy, with atoms taken from or given to the bulk. That is an effective energy at 300 °C, with the chemical potentials that the bulk's single defects set at the exact composition. δD is its number per area in equilibrium, with its vibrations' entropy, times its diffusion coefficient and an atom's volume, on a terrace with no steps or thermal expansion. Neither δD nor the activation energy is given where it forms for under 0.15 eV in this slab, since a face with so cheap a defect wouldn't stay as it was cut. Rates are from classical harmonic transition-state theory, with the forms in equilibrium with each other, and are poor for barriers under about 0.15 eV. All methods use r²SCAN's vibrations of all the free atoms, in which any mode under 1.0 THz counts as that, but for a saddle's unstable one. Diffusion is that of a walk on the listed hops. A hop with no prefactor of its own takes that of r²SCAN's limiting one, and a form with no vibrations of its own takes the entropy of r²SCAN's lowest. The walk's count of parallel paths can be threefold off. The temperatures stand for a working chip, an accelerated test and the hottest step in making its wiring, at zero pressure. The current's force isn't calculated here. Lengths are in Å, volumes in Å³, charges in e and moments in μB. Directions have three indices. Bader charges are rough, and are left out where the program found their basins unstable.", "search": {"about": "The potential tried hops of near atoms of either element into an empty site, and of two in a chain where one alone fell back. The defect had to stay within about 5 Å across, with at most three further misplaced atoms or empty sites, and no deeper than 1.6 Å. That width left out its displaced neighbours. A second search, from another seed, went on from the first. It sought no saddle over 7 eV. r²SCAN screened the likely hops by single points, and refined the lowest routes by climbing-image elastic bands.", "on the potential": {"forms": 146, "elastic bands": 623}, "in r²SCAN": {"single points": 52, "relaxations": 9, "elastic bands": 10}}, "effective formation energy of its lowest form, eV": {"r²SCAN": 0.32, "PBEsol": 0.38, "RPBE": 0.31, "spread": "0.07 eV, or 20% of their mean size"}, "supercell": [[13.1637, -8.3039, 0.0], [13.1637, 8.3039, 0.0], [0.0, 0.0, 23.0]], "top layers of the clean face, in r²SCAN": {"Si": {"mean Bader charge": -0.45}, "Nb": {"mean Bader charge": 0.88}}, "forms, with energies over each method's lowest": [{"form": 1, "energy, eV": {"r²SCAN": 0.0, "PBEsol": 0.0, "RPBE": 0.0}, "in r²SCAN": {"parts": [{"part": "Nb vacancy", "site's depth under the top": 0.1, "neighbours": {"Si": "1 at 2.38, 1 at 2.48, 1 at 2.52, 1 at 2.55, 1 at 2.66, 1 at 2.69, 1 at 2.72", "Nb": "1 at 3.20"}, "neighbours in the perfect cell": {"Si": "1 at 2.53, 2 at 2.59, 1 at 2.63, 1 at 2.69, 1 at 2.72, 1 at 2.75", "Nb": "1 at 3.12"}, "neighbours' mean Bader charges": {"Si": -0.33, "Nb": 0.86}}], "structure": {"elements, in order": "Si32Nb16Si64Nb31", "positions": [[18.6486, -2.8358, 6.5], [5.4849, 2.8358, 6.5], [16.4546, -4.81, 7.6398], [14.2607, -3.4939, 7.6398], [3.2909, 0.6581, 7.7573], [14.2607, -0.6581, 7.7573], [5.4849, 1.3162, 8.8971], [18.6486, -1.3162, 8.8971], [12.0667, 5.4681, 6.5], [12.0667, 2.8358, 6.5], [9.8727, 3.4939, 7.6398], [7.6788, 4.81, 7.6398], [9.8727, 0.6581, 7.7573], [20.8425, -0.6581, 7.7573], [12.0667, 1.3162, 8.8971], [12.0667, 6.9877, 8.8971], [5.4849, -2.8358, 6.5], [18.6486, 2.8358, 6.5], [16.4546, 3.4939, 7.6398], [14.2607, 4.81, 7.6398], [16.4546, 0.6581, 7.7573], [1.097, -0.6581, 7.7573], [18.6486, 1.3162, 8.8971], [5.4849, -1.3162, 8.8971], [12.0667, -2.8358, 6.5], [12.0667, -5.4681, 6.5], [9.8727, -4.81, 7.6398], [7.6788, -3.4939, 7.6398], [23.0364, 0.6581, 7.7573], [7.6788, -0.6581, 7.7573], [12.0667, -6.9877, 8.8971], [12.0667, -1.3162, 8.8971], [5.4849, 0.0, 6.5], [14.2607, -6.2279, 7.6986], [16.4546, -2.076, 7.6986], [18.6486, -4.1519, 8.8971], [12.0667, 0.0, 6.5], [7.6788, 2.076, 7.6986], [9.8727, 6.2279, 7.6986], [12.0667, 4.1519, 8.8971], [18.6486, 0.0, 6.5], [14.2607, 2.076, 7.6986], [3.2909, -2.076, 7.6986], [18.6486, 4.1519, 8.8971], [25.2304, 0.0, 6.5], [20.8425, 2.076, 7.6986], [9.8727, -2.076, 7.6986], [12.0667, -4.1519, 8.8971], [16.4542, -0.6599, 9.9739], [1.0939, 0.6622, 9.9814], [16.4295, -3.4793, 10.064], [14.2714, -4.8041, 10.1084], [18.6718, -2.8429, 11.3081], [5.4733, 2.8473, 11.3195], [16.4298, -4.7659, 12.4064], [14.2636, -3.4926, 12.4607], [3.2908, 0.6707, 12.5403], [14.2888, -0.6617, 12.6177], [5.4969, 1.4139, 13.7461], [18.6394, -1.3857, 13.6821], [16.43, -0.7832, 14.7319], [1.1068, 0.6391, 14.7455], [16.3616, -3.2824, 14.7609], [14.251, -4.7335, 14.7962], [23.044, -0.6581, 9.9829], [7.6741, 0.6596, 9.9847], [9.8595, 4.8179, 10.0864], [7.6915, 3.483, 10.089], [12.0777, 5.4582, 11.3223], [12.0499, 2.8438, 11.3193], [9.8606, 3.4997, 12.4221], [7.6847, 4.8001, 12.4265], [9.8748, 0.6472, 12.5342], [20.8426, -0.657, 12.5278], [12.0872, 1.3719, 13.7551], [12.0423, 6.9307, 13.7422], [23.0274, -0.6055, 14.7505], [7.6786, 0.606, 14.756], [9.8316, 4.8338, 14.839], [7.6981, 3.483, 14.8442], [3.2942, -0.6562, 9.9856], [14.261, 0.6567, 9.992], [16.4401, 4.8202, 10.0923], [14.2749, 3.4852, 10.0836], [5.4923, -2.84, 11.3251], [18.6321, 2.847, 11.3183], [16.4448, 3.4756, 12.4391], [14.2682, 4.7955, 12.4195], [16.4492, 0.6539, 12.5124], [1.1066, -0.646, 12.5273], [18.6705, 1.3589, 13.7472], [5.4472, -1.3769, 13.7522], [3.2927, -0.5594, 14.7703], [14.1894, 0.6377, 14.709], [16.4173, 4.7652, 14.8555], [14.2875, 3.4531, 14.8307], [9.88, -0.6616, 9.9931], [20.8394, 0.6604, 9.9804], [9.8588, -3.4838, 10.0876], [7.6925, -4.8182, 10.0892], [12.0742, -2.8432, 11.335], [12.05, -5.455, 11.3244], [9.8466, -4.8036, 12.4163], [7.6799, -3.4989, 12.4249], [23.03, 0.6616, 12.5278], [7.6713, -0.6531, 12.5338], [12.1008, -6.9163, 13.7326], [12.0912, -1.4589, 13.7337], [9.8965, -0.6207, 14.7432], [20.8484, 0.6111, 14.7596], [9.8191, -3.4765, 14.8658], [7.7084, -4.8224, 14.8477], [14.2443, -2.0707, 10.1028], [16.4587, -6.2225, 10.0815], [5.4804, 0.0063, 11.324], [14.286, -6.2325, 12.44], [16.4689, -2.0531, 12.3739], [18.6326, -4.1277, 13.6778], [16.364, -6.1305, 14.731], [20.8441, -2.0776, 10.0862], [9.876, 2.0772, 10.0921], [12.0822, -0.0197, 11.3393], [7.6978, 2.0714, 12.4633], [23.0192, -2.0697, 12.4598], [12.0616, 4.1481, 13.6829], [20.8937, -2.0728, 14.751], [9.7989, 2.0825, 14.7505], [14.2563, 6.2272, 10.0903], [16.4615, 2.0848, 10.0764], [18.6499, 0.0021, 11.3058], [14.2695, 2.0559, 12.437], [16.4334, 6.2269, 12.4822], [18.6445, 4.144, 13.6856], [14.3428, 6.23, 14.741], [16.3678, 1.995, 14.7637], [7.6733, -2.0775, 10.0932], [9.875, -6.2276, 10.087], [25.2317, 0.0049, 11.3213], [20.8475, 2.0715, 12.4627], [9.8389, -2.0722, 12.4526], [12.0204, -4.1617, 13.6787], [7.7281, -2.0736, 14.7471], [22.9775, 2.0807, 14.7454]]}}}, {"form": 2, "energy, eV": {"r²SCAN": 1.29, "PBEsol": 1.5, "RPBE": 1.29}, "in r²SCAN": {"parts": [{"part": "Nb vacancy", "site's depth under the top": 0.1}, {"part": "Nb vacancy", "site's depth under the top": 0.1}, {"part": "Nb on Si's site", "site's depth under the top": 0.1}, {"part": "Si adatom", "height over the top": 0.89, "straight beneath": "no atom", "neighbours": {"Si": "1 at 2.36, 1 at 2.47", "Nb": "1 at 2.71, 1 at 2.84, 1 at 2.99"}}], "the parts' distances from each other, from an antisite's lattice site": [4.65, 2.69, 4.61, 2.59, 4.05, 2.49]}}, {"form": 3, "energy, eV": {"r²SCAN": 1.79, "PBEsol": 2.03, "RPBE": 1.81}, "in r²SCAN": {"parts": [{"part": "Nb vacancy", "site's depth under the top": 0.1}, {"part": "Nb vacancy", "site's depth under the top": 0.1}, {"part": "Nb adatom", "height over the top": -0.52, "straight beneath": "no atom", "neighbours": {"Si": "2 at 2.45, 2 at 2.62", "Nb": "1 at 2.97, 1 at 3.02"}}], "dumbbell": "Nb and Si share Si's site, 2.62 Å apart.", "the parts' distances from each other": [4.64, 2.38, 2.34], "other atoms far off any site, with that distance": [["Si", 1.33], ["Si", 1.28]]}}, {"form": 4, "energy, eV": {"r²SCAN": 1.9, "PBEsol": 1.96, "RPBE": 1.76}, "in r²SCAN": {"parts": [{"part": "Nb vacancy", "site's depth under the top": 1.2}]}}, {"form": 5, "energy, eV": {"r²SCAN": 3.2, "PBEsol": 3.52, "RPBE": 3.07}, "in r²SCAN": {"parts": [{"part": "Nb vacancy", "site's depth under the top": 1.2}, {"part": "Nb vacancy", "site's depth under the top": 0.1}, {"part": "Nb on Si's site", "site's depth under the top": 1.1}, {"part": "Si adatom", "height over the top": 1.47, "straight beneath": "no atom", "neighbours": {"Si": "2 at 2.35", "Nb": "2 at 2.71"}}], "the parts' distances from each other, from an antisite's lattice site": [3.24, 2.77, 5.71, 2.59, 5.88, 4.18], "other atoms far off any site, with that distance": [["Nb", 0.93], ["Si", 0.77], ["Si", 0.65]]}}, {"form": 6, "energy, eV": {"r²SCAN": 3.22, "PBEsol": 3.55, "RPBE": 3.17}, "in r²SCAN": {"parts": [{"part": "Nb vacancy", "site's depth under the top": 1.2}], "other atoms far off any site, with that distance": [["Si", 1.44], ["Si", 1.23], ["Nb", 1.22], ["Si", 0.79]]}}], "hops, with energies likewise": [{"hop": 1, "from form": 1, "to form": 2, "moves": ["Si goes 2.42 Å, from Si's site to off the sites", "Nb goes 2.31 Å, from Nb's site to Si's site"], "saddle, eV": {"r²SCAN": 1.82, "PBEsol": 2.04, "RPBE": 1.81}}, {"hop": 2, "from form": 1, "to form": 2, "moves": ["Nb goes 2.76 Å, from Nb's site to Si's site", "Si goes 2.44 Å, from Si's site to off the sites"], "saddle, eV": {"r²SCAN": 1.88, "PBEsol": 2.01, "RPBE": 1.81}}, {"hop": 3, "from form": 1, "to form": 3, "moves": ["Nb goes 2.23 Å, from Nb's site to off the sites", "Si goes 1.39 Å, from Si's site to off the sites", "Si goes 1.2 Å, from Si's site to off the sites"], "saddle, eV": {"r²SCAN": 2.14, "PBEsol": 2.23, "RPBE": 2.08}, "r²SCAN Vineyard prefactor from form 1, THz": 570.0}, {"hop": 4, "from form": 5, "to form": 6, "moves": ["Si goes 1.5 Å, from Si's site to off the sites", "Si goes 1.35 Å, from off the sites to Si's site", "Si goes 1.25 Å, from Si's site to off the sites"], "saddle, eV": {"r²SCAN": 3.4, "PBEsol": 3.7, "RPBE": 3.28}, "r²SCAN Vineyard prefactor from form 1, THz": 1100.0}, {"hop": 5, "from form": 1, "to form": 5, "moves": ["Nb goes 2.25 Å, from Nb's site to off the sites", "Si goes 1.97 Å, from Si's site to Si's site", "Si goes 1.88 Å, from Si's site to off the sites"], "saddle, eV": {"r²SCAN": 3.5, "PBEsol": 3.74, "RPBE": 3.31}, "r²SCAN Vineyard prefactor from form 1, THz": 1800.0}, {"hop": 6, "from form": 4, "to form": 6, "moves": ["Nb goes 1.84 Å, from Nb's site to off the sites", "Si goes 1.48 Å, from Si's site to off the sites", "Si goes 1.26 Å, from Si's site to off the sites"], "saddle, eV": {"r²SCAN": 3.6, "PBEsol": 3.74, "RPBE": 3.47}, "r²SCAN Vineyard prefactor from form 1, THz": 83.0}], "directions": {"along [001]": {"the hops in one period of r²SCAN's route, each in some orientation and sense": [6, 4, 5, 3, 3, 5, 4, 6], "limiting hop": {"r²SCAN": 6, "PBEsol": 6, "RPBE": 6}, "migration barrier, eV": {"r²SCAN": 3.6, "PBEsol": 3.74, "RPBE": 3.47, "spread": "0.28 eV, or 8% of their mean size"}, "activation energy, with its formation, eV": {"r²SCAN": 3.92, "PBEsol": 4.12, "RPBE": 3.78, "spread": "0.34 eV, or 9% of their mean size"}, "rates": {"r²SCAN unstable mode, i THz": 2.1, "r²SCAN Vineyard prefactor from form 1, in the fixed cell, THz": 83.0, "log10 of the passages over one such saddle each way, per second, over the number of defects in the lowest form": {"100 °C": {"r²SCAN": -34.7, "PBEsol": -36.7, "RPBE": -32.9, "spread": 3.8}, "300 °C": {"r²SCAN": -17.7, "PBEsol": -19.0, "RPBE": -16.6, "spread": 2.4}, "400 °C": {"r²SCAN": -13.0, "PBEsol": -14.1, "RPBE": -12.1, "spread": 2.0}}}, "log10 of the defect's own diffusion coefficient at 300 °C, in cm²/s": {"r²SCAN": -32.7, "PBEsol": -34.0, "RPBE": -31.6}, "log10 of δD, in cm³/s": {"100 °C": {"r²SCAN": -61.0, "PBEsol": -63.8, "RPBE": -59.1, "spread": 4.7}, "300 °C": {"r²SCAN": -42.5, "PBEsol": -44.4, "RPBE": -41.3, "spread": 3.1}, "400 °C": {"r²SCAN": -37.4, "PBEsol": -39.0, "RPBE": -36.4, "spread": 2.6}}, "limiting saddle, in r²SCAN": {"moving atoms": [{"element": "Nb", "off the straight line": 0.22, "neighbours": {"Si": "2 at 2.45, 1 at 2.57, 1 at 2.67, 1 at 2.79, 1 at 2.89, 1 at 3.06"}, "Bader charge": 0.9}, {"element": "Si", "off the straight line": 0.26, "neighbours": {"Si": "1 at 2.30, 1 at 2.32, 1 at 2.61, 1 at 2.83", "Nb": "1 at 2.57, 1 at 2.74, 1 at 2.79"}, "Bader charge": -0.39}, {"element": "Si", "off the straight line": 0.29, "neighbours": {"Si": "1 at 2.32, 1 at 2.44, 1 at 2.74, 2 at 2.91", "Nb": "1 at 2.53, 1 at 2.55, 1 at 2.60, 1 at 3.01"}, "Bader charge": -0.54}], "structure": {"elements, in order": "Si32Nb16Si64Nb31", "positions": [[18.6486, -2.8358, 6.5], [5.4849, 2.8358, 6.5], [16.4546, -4.81, 7.6398], [14.2607, -3.4939, 7.6398], [3.2909, 0.6581, 7.7573], [14.2607, -0.6581, 7.7573], [5.4849, 1.3162, 8.8971], [18.6486, -1.3162, 8.8971], [12.0667, 5.4681, 6.5], [12.0667, 2.8358, 6.5], [9.8728, 3.4939, 7.6398], [7.6788, 4.81, 7.6398], [9.8728, 0.6581, 7.7573], [20.8425, -0.6581, 7.7573], [12.0667, 1.3162, 8.8971], [12.0667, 6.9877, 8.8971], [5.4849, -2.8358, 6.5], [18.6486, 2.8358, 6.5], [16.4546, 3.4939, 7.6398], [14.2607, 4.81, 7.6398], [16.4546, 0.6581, 7.7573], [1.097, -0.6581, 7.7573], [18.6486, 1.3162, 8.8971], [5.4849, -1.3162, 8.8971], [12.0667, -2.8358, 6.5], [12.0667, -5.4681, 6.5], [9.8728, -4.81, 7.6398], [7.6788, -3.4939, 7.6398], [23.0364, 0.6581, 7.7573], [7.6788, -0.6581, 7.7573], [12.0667, -6.9877, 8.8971], [12.0667, -1.3162, 8.8971], [5.4849, 0.0, 6.5], [14.2607, -6.2279, 7.6986], [16.4546, -2.076, 7.6986], [18.6486, -4.1519, 8.8971], [12.0667, 0.0, 6.5], [7.6788, 2.076, 7.6986], [9.8728, 6.2279, 7.6986], [12.0667, 4.1519, 8.8971], [18.6486, 0.0, 6.5], [14.2607, 2.076, 7.6986], [3.2909, -2.076, 7.6986], [18.6486, 4.1519, 8.8971], [25.2304, 0.0, 6.5], [20.8426, 2.076, 7.6986], [9.8728, -2.076, 7.6986], [12.0667, -4.1519, 8.8971], [16.4583, -0.6435, 9.9668], [1.0889, 0.6516, 9.9664], [16.449, -3.4329, 10.0057], [14.2857, -4.8145, 10.0433], [18.6492, -2.8396, 11.3328], [5.5304, 2.8963, 11.3977], [16.2975, -4.5316, 12.1805], [14.2003, -3.4423, 12.3717], [3.0451, 0.3951, 12.2171], [14.2622, -0.6481, 12.5369], [5.9913, 0.4906, 14.058], [18.6747, -1.4366, 13.6394], [16.4761, -0.6219, 14.7264], [1.2336, 0.8071, 14.7711], [16.6273, -3.7463, 14.5541], [14.5382, -5.0294, 14.7367], [23.0381, -0.6622, 9.98], [7.6596, 0.6694, 10.0068], [9.8545, 4.816, 10.1004], [7.6967, 3.4849, 10.1036], [12.0724, 5.4477, 11.3192], [12.0435, 2.8391, 11.3334], [9.8382, 3.5177, 12.4337], [7.5837, 4.8309, 12.5613], [9.8659, 0.6933, 12.5645], [20.8643, -0.659, 12.5306], [12.1264, 1.3663, 13.768], [12.0302, 6.9094, 13.804], [23.0395, -0.6057, 14.7673], [7.988, 0.6352, 15.184], [9.8822, 4.8638, 14.8336], [7.7623, 3.6361, 14.7526], [3.3043, -0.7065, 9.9423], [14.2474, 0.6635, 9.9857], [16.4293, 4.7945, 10.0687], [14.2649, 3.4684, 10.0894], [5.5003, -2.8768, 11.317], [18.647, 2.8185, 11.3017], [16.4437, 3.468, 12.4081], [14.2514, 4.787, 12.4303], [16.4599, 0.6709, 12.5143], [0.9988, -0.7282, 12.53], [18.6893, 1.314, 13.7354], [5.3441, -1.7234, 13.7973], [3.3912, -0.4945, 14.5785], [14.2732, 0.5547, 14.7728], [16.4388, 4.8103, 14.8525], [14.309, 3.5179, 14.8536], [9.8727, -0.6557, 9.9902], [20.8445, 0.664, 9.9782], [9.8492, -3.4802, 10.083], [7.6931, -4.8165, 10.0869], [12.0609, -2.8413, 11.2914], [12.0569, -5.4461, 11.2958], [9.894, -4.8062, 12.4302], [7.7082, -3.502, 12.4241], [23.0484, 0.6667, 12.529], [7.7301, -0.6808, 12.5011], [12.1085, -6.9337, 13.6784], [12.12, -1.4129, 13.7755], [9.9776, -0.641, 14.7816], [20.8906, 0.6476, 14.7518], [9.8689, -3.4753, 14.8477], [7.7668, -4.7861, 14.8558], [14.2485, -2.0706, 10.068], [16.4943, -6.2356, 10.1614], [5.4674, 0.0272, 11.3556], [14.255, -6.2429, 12.3632], [16.4134, -2.0159, 12.4107], [14.4432, -2.2172, 14.701], [17.1676, -6.2195, 13.7176], [20.8371, -2.0743, 10.1097], [9.8714, 2.0737, 10.1095], [12.0588, -0.0024, 11.3359], [7.6675, 2.0673, 12.5706], [23.0373, -2.06, 12.4461], [12.0915, 4.1481, 13.6818], [20.9244, -2.031, 14.7865], [9.9045, 2.1675, 14.7746], [14.2489, 6.2088, 10.0796], [16.4573, 2.0737, 10.0754], [18.6651, 0.0019, 11.3098], [14.2704, 2.0653, 12.4695], [16.4074, 6.166, 12.4205], [18.6613, 4.0593, 13.6766], [14.4013, 6.3205, 14.7488], [16.3985, 2.0584, 14.7373], [7.6681, -2.0701, 10.1056], [9.8762, -6.2205, 10.0875], [25.2258, -0.0083, 11.2993], [20.8746, 2.08, 12.4564], [9.8935, -2.0711, 12.4712], [12.1189, -4.1812, 13.6789], [7.7519, -2.045, 14.7301], [23.0241, 2.0893, 14.748]]}}}, "across [001]": {"the hops in one period of r²SCAN's route, each in some orientation and sense": [3, 3, 2, 1], "limiting hop": {"r²SCAN": 3, "PBEsol": 3, "RPBE": 3}, "migration barrier, eV": {"r²SCAN": 2.14, "PBEsol": 2.23, "RPBE": 2.08, "spread": "0.15 eV, or 7% of their mean size"}, "activation energy, with its formation, eV": {"r²SCAN": 2.46, "PBEsol": 2.61, "RPBE": 2.39, "spread": "0.21 eV, or 9% of their mean size"}, "rates": {"r²SCAN unstable mode, i THz": 2.1, "r²SCAN Vineyard prefactor from form 1, in the fixed cell, THz": 570.0, "log10 of the passages over one such saddle each way, per second, over the number of defects in the lowest form": {"100 °C": {"r²SCAN": -14.2, "PBEsol": -15.3, "RPBE": -13.4, "spread": 1.9}, "300 °C": {"r²SCAN": -4.1, "PBEsol": -4.8, "RPBE": -3.6, "spread": 1.2}, "400 °C": {"r²SCAN": -1.3, "PBEsol": -1.9, "RPBE": -0.8, "spread": 1.1}}}, "log10 of the defect's own diffusion coefficient at 300 °C, in cm²/s": {"r²SCAN": -18.9, "PBEsol": -19.6, "RPBE": -18.3}, "log10 of δD, in cm³/s": {"100 °C": {"r²SCAN": -40.3, "PBEsol": -42.3, "RPBE": -39.4, "spread": 2.9}, "300 °C": {"r²SCAN": -28.7, "PBEsol": -30.0, "RPBE": -28.1, "spread": 1.9}, "400 °C": {"r²SCAN": -25.5, "PBEsol": -26.6, "RPBE": -25.0, "spread": 1.6}}, "limiting saddle, in r²SCAN": {"moving atoms": [{"element": "Nb", "off the straight line": 0.1, "neighbours": {"Si": "1 at 2.46, 1 at 2.60, 1 at 2.66, 1 at 2.92, 1 at 2.97, 1 at 3.15", "Nb": "1 at 2.74, 1 at 3.16"}, "Bader charge": 0.83}, {"element": "Si", "off the straight line": 0.12, "neighbours": {"Si": "1 at 2.29, 1 at 2.42", "Nb": "1 at 2.63, 1 at 2.66, 1 at 2.98"}, "Bader charge": -0.38}, {"element": "Si", "off the straight line": 0.15, "neighbours": {"Si": "1 at 2.32, 1 at 2.78", "Nb": "1 at 2.60, 1 at 2.71, 1 at 2.82"}, "Bader charge": -0.41}], "structure": {"elements, in order": "Si32Nb16Si64Nb31", "positions": [[18.6486, -2.8358, 6.5], [5.4849, 2.8358, 6.5], [16.4546, -4.81, 7.6398], [14.2607, -3.4939, 7.6398], [3.2909, 0.6581, 7.7573], [14.2607, -0.6581, 7.7573], [5.4849, 1.3162, 8.8971], [18.6486, -1.3162, 8.8971], [12.0667, 5.4681, 6.5], [12.0667, 2.8358, 6.5], [9.8728, 3.4939, 7.6398], [7.6788, 4.81, 7.6398], [9.8728, 0.6581, 7.7573], [20.8425, -0.6581, 7.7573], [12.0667, 1.3162, 8.8971], [12.0667, 6.9877, 8.8971], [5.4849, -2.8358, 6.5], [18.6486, 2.8358, 6.5], [16.4546, 3.4939, 7.6398], [14.2607, 4.81, 7.6398], [16.4546, 0.6581, 7.7573], [1.097, -0.6581, 7.7573], [18.6486, 1.3162, 8.8971], [5.4849, -1.3162, 8.8971], [12.0667, -2.8358, 6.5], [12.0667, -5.4681, 6.5], [9.8728, -4.81, 7.6398], [7.6788, -3.4939, 7.6398], [23.0364, 0.6581, 7.7573], [7.6788, -0.6581, 7.7573], [12.0667, -6.9877, 8.8971], [12.0667, -1.3162, 8.8971], [5.4849, 0.0, 6.5], [14.2607, -6.2279, 7.6986], [16.4546, -2.076, 7.6986], [18.6486, -4.1519, 8.8971], [12.0667, 0.0, 6.5], [7.6788, 2.076, 7.6986], [9.8728, 6.2279, 7.6986], [12.0667, 4.1519, 8.8971], [18.6486, 0.0, 6.5], [14.2607, 2.076, 7.6986], [3.2909, -2.076, 7.6986], [18.6486, 4.1519, 8.8971], [25.2304, 0.0, 6.5], [20.8426, 2.076, 7.6986], [9.8728, -2.076, 7.6986], [12.0667, -4.1519, 8.8971], [16.4473, -0.6598, 9.9945], [1.0899, 0.6526, 9.9744], [16.4239, -3.4536, 10.0364], [14.2699, -4.799, 10.128], [18.6562, -2.8379, 11.2971], [5.5269, 2.8129, 11.2807], [16.5574, -4.737, 12.1423], [14.2525, -3.4934, 12.521], [3.272, 0.6702, 12.6078], [14.2839, -0.6563, 12.6808], [5.4012, 1.5405, 13.7962], [18.6504, -1.3898, 13.7088], [16.4196, -0.5712, 14.7025], [1.3372, 0.5511, 14.6971], [16.7498, -2.8324, 15.1277], [13.3621, -5.8445, 15.2526], [23.0351, -0.6595, 9.9714], [7.6698, 0.6551, 9.9948], [9.8621, 4.8204, 10.0865], [7.7039, 3.4904, 10.0831], [12.0749, 5.4553, 11.3126], [12.0492, 2.8459, 11.3192], [9.8528, 3.4997, 12.4206], [7.6827, 4.802, 12.4214], [9.8712, 0.6564, 12.5374], [20.8461, -0.6678, 12.5221], [12.0817, 1.4017, 13.7784], [12.0169, 6.9343, 13.7898], [23.0259, -0.6038, 14.7619], [7.6147, 0.6122, 14.7634], [9.8312, 4.8365, 14.8324], [7.6991, 3.5062, 14.8682], [3.2931, -0.6545, 9.99], [14.2579, 0.6505, 9.9976], [16.438, 4.8214, 10.0896], [14.2731, 3.4841, 10.0821], [5.4876, -2.843, 11.3235], [18.6337, 2.8494, 11.3116], [16.45, 3.4878, 12.4176], [14.2639, 4.795, 12.4104], [16.451, 0.676, 12.4754], [1.0783, -0.6822, 12.4947], [18.6666, 1.3234, 13.763], [5.4664, -1.3951, 13.7653], [3.3965, -0.8606, 14.8873], [14.1824, 0.7044, 14.7621], [16.41, 4.7825, 14.8189], [14.2728, 3.4615, 14.8271], [9.8826, -0.6613, 10.0007], [20.8359, 0.6647, 9.9778], [9.856, -3.483, 10.0876], [7.6901, -4.8159, 10.0895], [12.0706, -2.8416, 11.3463], [12.0433, -5.4497, 11.3215], [9.8547, -4.7997, 12.422], [7.6827, -3.4983, 12.4229], [22.9956, 0.6536, 12.5034], [7.6706, -0.6377, 12.5518], [12.0268, -7.0209, 13.6112], [12.075, -1.4953, 13.7517], [9.8928, -0.6122, 14.74], [20.8696, 0.6208, 14.7795], [9.8458, -3.4675, 14.8661], [7.731, -4.8332, 14.8268], [14.2398, -2.0783, 10.1171], [16.4612, -6.2255, 10.061], [5.4596, 0.0208, 11.3587], [14.2643, -6.2416, 12.4419], [16.4574, -2.0725, 12.4302], [18.6652, -4.085, 13.6768], [15.795, -5.1528, 14.4416], [20.838, -2.0771, 10.0867], [9.8762, 2.0761, 10.0956], [12.0869, -0.0207, 11.3592], [7.6896, 2.0762, 12.4778], [23.0267, -2.0704, 12.453], [12.0544, 4.1605, 13.6805], [20.8932, -2.0627, 14.7604], [9.7764, 2.0832, 14.7526], [14.2532, 6.2226, 10.0776], [16.4596, 2.0898, 10.07], [18.6529, -0.0015, 11.3034], [14.2683, 2.0628, 12.4391], [16.4331, 6.2459, 12.466], [18.6546, 4.1376, 13.6876], [14.2994, 6.2038, 14.7199], [16.3951, 2.0566, 14.7302], [7.6706, -2.0739, 10.101], [9.8731, -6.2229, 10.0885], [25.2165, -0.0186, 11.2989], [20.841, 2.0706, 12.4618], [9.8334, -2.0644, 12.449], [12.0295, -4.1924, 13.7044], [7.7494, -2.0878, 14.7557], [23.0116, 2.0717, 14.7566]]}}}}, "in a cell of 72 sites, which isn't used": {"effective formation energy, eV": {"r²SCAN": 0.32, "PBEsol": 0.38, "RPBE": 0.31}, "migration barrier, eV": {"along [001]": {"r²SCAN": 3.77, "PBEsol": 4.07, "RPBE": 3.61}, "across [001]": {"r²SCAN": 1.95, "PBEsol": 2.09, "RPBE": 1.92}}}, "for reference, copper's vacancy on (111), calculated alike": {"migration barrier, eV": {"r²SCAN": 0.74, "PBEsol": 0.75, "RPBE": 0.63}, "activation energy, with its formation, eV": {"r²SCAN": 1.61, "PBEsol": 1.68, "RPBE": 1.35}}, "doubts": ["Some of these results are doubtful; see the notes after them."], "notes_on_the_results": {"doubts": ["The potential's search left paths untried or unsettled that might be lower.", "From r²SCAN with 72 sites to r²SCAN with the 144 that are used, its barrier along [001] goes from 3.77 to 3.60 eV and its barrier across [001] goes from 1.95 to 2.14 eV. That may come from the cell, or from a form or route that one search missed.", "In r²SCAN the Si adatom on (11-20) forms for under 0.15 eV, so in equilibrium this face wouldn't stay as it was cut."]}, "run_times": ["r²SCAN relaxation of the crystal, and its stresses in each functional, in the DFT code (9 atoms): 58 s on 16 vCPUs (AMD EPYC).", "r²SCAN relaxation of the clean face in the DFT code (36 atoms): 27 s on 16 vCPUs (AMD EPYC).", "r²SCAN relaxation, 25 runs (71 to 144 atoms): 8 to 20 s each on one H100.", "r²SCAN single point, with a search for lower electronic states, in the DFT code, 12 runs (72 to 144 atoms): 17 to 30 s each on one H100.", "PBEsol single point, with a search for lower electronic states, in the DFT code, 12 runs (72 to 144 atoms): 16 to 20 s each on one H100.", "RPBE single point, with a search for lower electronic states, in the DFT code, 14 runs (72 to 144 atoms): 16 to 18 s each on one H100.", "r²SCAN vibrations in the DFT code, 2 runs (72 to 144 atoms): 55 to 127 s each on one H100.", "search for forms and paths on a learned potential, 2 runs (71 to 143 atoms): 4,524 to 9,262 s each on 16 vCPUs (Intel Xeon).", "r²SCAN single points on proposed structures in the DFT code, 22 runs (71 to 143 atoms): 6 to 23 s each on one H100.", "r²SCAN climbing-image elastic band in the DFT code, 29 runs (71 to 143 atoms): 18 to 68 s each on one H100.", "r²SCAN single point, with a search for lower electronic states, in the DFT code, 28 runs (71 to 143 atoms): 169 to 1,039 s each on 16 vCPUs (AMD EPYC, Intel Xeon, Intel Xeon 6975P-C).", "PBEsol single point, with a search for lower electronic states, in the DFT code, 28 runs (71 to 143 atoms): 77 to 451 s each on 16 vCPUs (AMD EPYC, Intel Xeon, Intel Xeon 6975P-C).", "RPBE single point, with a search for lower electronic states, in the DFT code, 26 runs (71 atoms): 90 to 607 s each on 16 vCPUs (AMD EPYC, AMD EPYC 9755, Intel Xeon).", "r²SCAN vibrations, for some of the atoms, in the DFT code, 19 runs (71 to 143 atoms): 61 to 164 s each on one H100.", "r²SCAN vibrations, for some of the atoms, in the DFT code, 8 runs (71 to 143 atoms): 2,403 to 14,454 s each on 16 vCPUs (AMD EPYC, Intel Xeon).", "search for forms and paths on a learned potential (143 atoms): 5,453 s on 32 vCPUs (AMD EPYC)."]}